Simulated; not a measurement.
{"formula": "Tl2RuCl2F4", "space_group": "P-1", "property": "electric field gradients and quadrupole couplings", "method": {"name": "r²SCAN", "program": "dft", "known_error": "In our tests on 74 crystals, none a known magnet or with a U, 83 quadrupole couplings lay typically 10% from the measured ones, but small ones can be far off, and in four salts with nearly degenerate d orbitals Fe's Mössbauer splittings were mostly 1.6 to 3 times too large."}, "notes": ["The gradients are for atoms at rest. Vzz is the tensor's principal value of largest size. A coupling is the size of eQVzz/h, for the isotope's tabulated quadrupole moment Q (Stone, IAEA, INDC(NDS)-0833, 2021). A site's number counts its element's sites in the structure's order.", "Spin–orbit coupling is left out, which can move the gradients at and beside Tl. In our tests it moved some heavy elements' by next to nothing, and Bi's in Bi₂Se₃ by over half.", "We haven't compared a gradient at Tl with measurement, so the known error doesn't cover it.", "The gradients are those of the magnetic state, whose order, uneven filling of the orbitals or slight distortion can give a site a gradient or an asymmetry that the structure's symmetry forbids. Where it makes a site's atoms differ, the largest is given. An NQR line leaves out the hyperfine field of that order, which would split it.", "The remaining notes are on the crystal's structure and ground state.", "The crystal's structure is within 0.1 Å of space group C2/m.", "The magnetic orders were compared without spin–orbit coupling, which is strong on Ru, and can change which is lowest.", "r²SCAN can choose the wrong magnetic order, or give one to a crystal that really has none."], "caution": "The crystal's structure or ground state is in some doubt; see the notes after the results.", "values": {"sites": {"Tl": {"Vzz_1e21_V_per_m2": 2.04, "asymmetry": 0.26}, "Ru": {"Vzz_1e21_V_per_m2": 17.4, "asymmetry": 0.12, "isotope": "101Ru", "quadrupole_coupling_size_MHz": 193, "highest_NQR_line_MHz": 57.9}, "Cl": {"Vzz_1e21_V_per_m2": 14.6, "asymmetry": 0.33, "Vzz_axis": "towards a neighbouring Ru", "isotope": "35Cl", "quadrupole_coupling_size_MHz": 28.8, "highest_NQR_line_MHz": 14.7}, "F1": {"Vzz_1e21_V_per_m2": 11.6, "asymmetry": 0.1}, "F2": {"Vzz_1e21_V_per_m2": 13.5, "asymmetry": 0.26}}}, "structure": {"cell": {"a": 6.371, "b": 6.398, "c": 6.6, "alpha": 118.17, "beta": 117.45, "gamma": 91.73}, "sites": [["Tl", "2i", 0.2545, 0.7535, 0.4981], ["Ru", "1a", 0, 0, 0], ["Cl", "2i", 0.2643, 0.2613, 0.9985], ["F", "2i", 0.1131, 0.7331, 0.8467], ["F", "2i", 0.2659, 0.1002, 0.3671]], "relaxed_in": "r²SCAN", "starting_structure": "a calculated one from the Alexandria database"}, "ground_state": {"method": "r²SCAN", "program": "dft", "energy_above_hull_meV_per_atom": 4, "magnetic_order": "antiferromagnetic"}, "notes_on_the_results": {"notes": ["By Löwdin's projections, Cl's p orbital along the axis of Vzz holds 1.63 electrons, and the two across it 1.86 each on average. These counts move charge from anions to cations, so they compare only between sites with like neighbours, and to about 0.03 electron. In our tests such counts followed large changes of a gradient, but not always those of about 10%.", "The remaining notes are on the crystal's structure and ground state.", "The crystal's relaxation began in space group I4/mmm with 9 atoms in the primitive cell, and didn't keep that symmetry.", "The ground state's band edges weren't searched for again with spin–orbit coupling, so its gap with that may be too wide.", "Without a U, the gap in r²SCAN of a compound with moments on an open d shell can be several times too narrow."]}, "run_times": {"this_property": ["r²SCAN single point with electric field gradients (36 atoms, 60 k-points, spin-polarised): 5.3 min on 16 vCPUs (Intel Xeon).", "r²SCAN single point (36 atoms, 60 k-points, spin-polarised): 4.7 min on 16 vCPUs (Intel Xeon).", "Together these used 2.7 vCPU-hours."]}}